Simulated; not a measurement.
{"formula": "Rb2SnCl6", "space_group": "Fm-3m", "property": "spin–orbit splittings at the band edges", "method": {"name": "r²SCAN with spin–orbit coupling", "program": "dft", "known_error": "In our tests on 11 semiconductors with no atom heavier than tellurium, r²SCAN's split-off energies were typically 5% under the measured ones (in Carrier and Wei, arXiv:cond-mat/0403409), while its gaps are usually too narrow, and its spin splittings have had only one test against measurement (Sakano et al., arXiv:1205.3005)."}, "notes": ["The bands, and so the gap, were made self-consistent with spin–orbit coupling, with no atom moved.", "The crystal has an inversion, which with time reversal keeps every level twofold, so no band's spins are split.", "The remaining notes are on the crystal's structure and ground state.", "The gap of a halide in r²SCAN+rVV10 is typically 25 to 35% too narrow, by our tests."], "values": {"r²SCAN_gap_without_the_coupling_eV": 2.96, "r²SCAN_gap_with_the_coupling_eV": 2.94, "valence_top_at": "Γ", "conduction_bottom_at": "Γ", "valence_split_off_energy_eV": 0.069, "valence_spin_splitting_meV": 0, "valence_spin_splitting_coefficient_α_eV_Å": 0, "conduction_spin_splitting_meV": 0, "conduction_spin_splitting_coefficient_α_eV_Å": 0}, "measured": ["Measured: optical gap 4.42 eV (powder, diffuse reflectance)."], "structure": {"cell": {"a": 10.018}, "sites": [["Rb", "8c", 0.25, 0.25, 0.25], ["Sn", "4a", 0, 0, 0], ["Cl", "24e", 0.2438, 0, 0]], "relaxed_in": "r²SCAN+rVV10", "starting_structure": "a measured one from the Crystallography Open Database"}, "ground_state": {"method": "r²SCAN+rVV10", "program": "dft", "energy_above_hull_meV_per_atom": 0, "magnetic_order": "none"}, "notes_on_the_results": {"notes": ["Without the coupling, the valence edge at Γ is a threefold level. With it, the edge there is fourfold, counting spins, and a twofold level lies 69 meV lower, which is the split-off energy.", "Without the coupling, the conduction edge isn't a threefold level that lies clear of the other bands, so it gets no split-off energy."]}, "run_times": {"this_property": ["r²SCAN single point, 2 runs (9 atoms): 7 s (6×6×6 k-mesh) and 8 s (4×4×4 k-mesh) on 4 vCPUs (AMD EPYC).", "r²SCAN single point with band energies, 2 runs (9 atoms, 4×4×4 k-mesh): 6 s (bands at 2 k-points) and 9 s (bands at 20 k-points) on 4 vCPUs (AMD EPYC).", "r²SCAN+SOC single point with band energies (9 atoms, 4×4×4 k-mesh, with a search for the band edges over many further k-points): 8 s on 16 vCPUs (AMD EPYC).", "Together these used 4.1 vCPU-minutes."]}}